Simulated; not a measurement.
{"formula": "Tl2Ac2NpS6", "space_group": "C2/m", "property": "relaxed structure and formation energy", "method": {"name": "r²SCAN+rVV10", "program": "dft", "known_error": "On compounds of Pa to Cm in our tests, with or without rVV10, it missed over 50 measured formation enthalpies by 0.07 to 0.08 eV per atom and 147 volumes by 2.2% on average."}, "notes": ["A learned potential took the relaxation's first steps, and DFT finished it. No distortion of lower symmetry was looked for, except any that an order of spins or orbitals brings, so the crystal may be unstable against one.", "The values with spin–orbit coupling rest on a further run, with no atom moved and the spins started along c. All the others leave it out. With Pa to Cm we haven't tested the coupling's effect on the formation energy against measurement, and it can differ much between functionals and between programs.", "The hull is built from a list of measured and predicted phases of these elements, in the same method. Most of those were relaxed by a learned potential and then loosely by DFT, which in a few left the potential's cell as it was.", "In our tests the cohesive energies of Th to Cm missed by up to 1 eV per atom.", "Without spin–orbit coupling, which lowers free atoms of Tl, Pb, Bi and Po, the cohesive energy is too high.", "A label such as S1 counts that element's sites, in the structure's order.", "The formation energy is relative to hcp Tl, fcc Ac, α-Np and orthorhombic S₈.", "Our list of phases has no other structure of this formula, so none was compared.", "A partly filled 5f shell has several states in r²SCAN, and a calculation can end in one that is up to 0.1 eV per atom above the lowest, with another gap and another ranking of the magnetic orders.", "The moments on neptunium are the spins alone, without the orbital moment, which opposes the spin and is usually as large or larger. The real moments on neptunium, and their order, may be quite different, or they may vanish.", "Actinium and neptunium have no stable isotopes, so this crystal is radioactive.", "With spin–orbit coupling a gap in r²SCAN+rVV10 is usually too narrow, so it needn't be nearer the real one than the gap without.", "r²SCAN+rVV10 can choose the wrong magnetic order, or give one to a crystal that really has none."], "values": {"formation_energy_eV_per_atom": -1.717, "energy_above_hull_meV_per_atom": 122, "cohesive_energy_eV_per_atom": 4.97, "band_gap_eV": 1.37, "gap_is_direct": true, "least_direct_gap_eV": 1.37, "density_g_per_cm3": 6.19, "volume_Å3_per_atom": 31.54, "magnetic_order": "antiferromagnetic", "kind_of_order_is_decided_in_this_method": true, "net_moment_μB_per_formula_unit": 0.0, "formation_energy_with_spin_orbit_eV_per_atom": -1.683, "band_gap_with_spin_orbit_eV": 1.18, "dimensions_of_bonding": 3, "is_polar": false, "nearest_neighbours_Å": {"Np–S": 2.72, "Ac–S": 2.96, "Tl–S": 3.17}, "neighbours": {"Tl": "6 S (2 at 3.17, 2 at 3.22 and 2 at 3.40 Å) [TlS₆ octahedron, angles 76 to 100°]", "Ac": "6 S (2 at 2.96, 2 at 2.99 and 2 at 3.01 Å) [AcS₆ octahedron, angles 78 to 99°]", "Np": "6 S at 2.72 Å [NpS₆ octahedron, angles 86 to 94°]", "S1": "1 Np at 2.72 Å, 2 Ac at 3.01 Å and 2 Tl at 3.17 Å", "S2": "1 Np at 2.72 Å, 2 Ac at 2.96 and 2.99 Å and 2 Tl at 3.22 and 3.40 Å"}, "lowest_mixture_of_other_formulas": [{"formula": "Ac2NpS5", "space_group": "Pnma", "share_of_atoms": 0.727, "formation_energy_eV_per_atom": -2.372, "structure_is_from": "Alexandria"}, {"formula": "Tl2S", "space_group": "P3", "share_of_atoms": 0.273, "formation_energy_eV_per_atom": -0.418, "structure_is_from": "the Materials Project"}], "energy_above_that_mixture_meV_per_atom": 122}, "structure": {"cell": {"a": 7.494, "b": 12.82, "c": 7.643, "beta": 109.13}, "sites": [["Tl", "4g", 0, 0.1685, 0], ["Ac", "4h", 0, 0.3347, 0.5], ["Np", "2c", 0, 0, 0.5], ["S", "4i", 0.2301, 0, 0.2893], ["S", "8j", 0.2211, 0.1548, 0.7029]], "relaxed_in": "r²SCAN+rVV10", "before_relaxation": {"source": "a calculated one from the Alexandria database", "space_group": "C2/m", "cell": {"a": 7.521, "b": 12.865, "c": 7.818, "beta": 108.44}, "sites": [["Tl", "4g", 0, 0.1655, 0], ["Ac", "4h", 0, 0.3345, 0.5], ["Np", "2c", 0, 0, 0.5], ["S", "4i", 0.2324, 0, 0.2955], ["S", "8j", 0.2176, 0.1553, 0.697]]}}, "notes_on_the_results": {"notes": ["Through its 6 S, Tl shares edges with 3 Tl, 4 Ac and 2 Np, and corners with 4 Ac and 2 Np. Through its 6 S, Ac shares edges with 4 Tl, 3 Ac and 3 Np, and corners with 4 Tl. Through its 6 S, Np shares edges with 4 Tl and 6 Ac, and corners with 4 Tl.", "Its gap is called direct or indirect in the zone of the magnetic cell, which is twice as large as the crystal's primitive cell and folds its bands. r²SCAN puts the filled 5f levels of neptunium too high and the empty ones too low, so the real gap may be much wider than r²SCAN's."]}, "run_times": {"relaxation_and_ground_state": ["The learned potential PET-OMat, first guess at the structure, which DFT may not use (11 atoms): 9 s on 4 vCPUs (AMD EPYC).", "r²SCAN+rVV10 single point, 8 runs (11 atoms): from 22 s (3×3×3 k-mesh, light settings) to 1.7 min (3×3×3 k-mesh, spin-polarised) on 4 vCPUs (Intel Xeon), summing to 8.3 min.", "r²SCAN+rVV10 single point, 5 runs (22 atoms, spin-polarised, light settings): from 16 s (15 k-points) to 3.1 min (18 k-points) on 16 vCPUs, summing to 5.0 min.", "r²SCAN+rVV10 relaxation, 4 runs (spin-polarised): from 85 s (11 atoms, 5×5×5 k-mesh, 2 steps) to 17 min (22 atoms, 18 k-points, 9 steps) on 16 vCPUs (Intel Xeon), summing to 29 min.", "r²SCAN+rVV10 single point with band energies, 4 runs (22 atoms, spin-polarised): from 6.2 min (12 k-points, bands at 11 k-points) to 11 min (60 k-points, bands at 17 k-points) on 16 vCPUs (Intel Xeon), summing to 38 min.", "r²SCAN+rVV10+SOC single point with band energies, 2 runs (22 atoms, 12 k-points): 7.9 min (bands at 11 k-points) and 70 min (with a search for the band edges over many further k-points) on 16 vCPUs (Intel Xeon).", "Together these used 40 vCPU-hours."]}}